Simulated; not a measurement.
{"formula": "MnPaSeS2", "space_group": "P2_1/m", "property": "band gap", "method": {"name": "HSE06, without phonons or spin–orbit coupling", "program": "dft", "known_error": "We have no test on such magnets, and in our tests on four magnetic dioxides of actinides HSE06 missed the measured gap by 0.3 eV on average."}, "notes": ["Whether the gap is direct is judged in the zone of the magnetic cell, which is twice as large as the crystal's primitive cell and folds its bands.", "HSE06 can hold up moments and open a false gap in a compound that is really a metal, as many with one d electron or a mixed valence are.", "Spin–orbit coupling, which is left out, splits a partly filled f shell, and may change this gap markedly.", "The remaining notes are on the crystal's structure and ground state.", "Few compounds of Pa have been made, so a missing competing phase is likelier than usual.", "A partly filled 5f shell has several states in r²SCAN, and a calculation can end in one that is up to 0.1 eV per atom above the lowest, with another gap and another ranking of the magnetic orders.", "r²SCAN puts the filled 5f levels of protactinium too high and the empty ones too low, so the real gap may be much wider than r²SCAN's.", "r²SCAN can choose the wrong magnetic order, or give one to a crystal that really has none."], "caution": "Some of these results are doubtful; see the notes after them.", "values": {"band_gap_eV": 1.04, "gap_type": "indirect", "least_direct_gap_eV": 1.12, "band_gap_with_spin_orbit_eV": null}, "structure": {"cell": {"a": 7.373, "b": 3.808, "c": 8.418, "beta": 111.22}, "sites": [["Mn", "2e", 0.1947, 0.25, 0.181], ["Pa", "2e", 0.7663, 0.25, 0.2744], ["Se", "2e", 0.5645, 0.25, 0.8478], ["S", "2e", 0.0631, 0.25, 0.8613], ["S", "2e", 0.1843, 0.25, 0.4744]], "relaxed_in": "r²SCAN", "starting_structure": "a calculated one from the Alexandria database"}, "ground_state": {"method": "r²SCAN", "program": "dft", "energy_above_hull_meV_per_atom": 53, "band_gap_eV": 0.3, "band_gap_with_spin_orbit_eV": 0.25, "magnetic_order": "antiferromagnetic"}, "notes_on_the_results": {"notes": ["HSE06's state is the lower of two that were found with the d or f orbitals filled differently, by 11 meV per atom.", "HSE06 with spin–orbit coupling isn't set up here for magnets. The change that the coupling makes in r²SCAN would leave a gap of 0.99 eV, but what it does to this partly filled shell there needn't hold in HSE06.", "The remaining notes are on the crystal's structure and ground state.", "The ground state's moments on protactinium are the spins alone, without the orbital moments that spin–orbit coupling brings. The real moments on protactinium, and their order, may be quite different, or they may vanish."]}, "run_times": {"this_property": ["HSE06 single point with band energies, 2 runs (20 atoms, 18 k-points, bands at 7 k-points, spin-polarised): 21 to 31 min each on 16 vCPUs (Intel Xeon).", "PBEsol+U single point, 2 runs (20 atoms, 6 k-points, spin-polarised): 19 to 22 s each on 4 vCPUs (Intel Xeon).", "PBEsol+U search for the lowest filling of the orbitals (20 atoms, 6 k-points, spin-polarised, light settings): 4.6 min on 4 vCPUs (Intel Xeon).", "Together these used 14 vCPU-hours."]}}